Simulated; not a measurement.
{"step": "Si–H + HF → Si–F + H₂", "site": "a dangling bond on Si, backed by two Si and one Ge (a centre of the Pb family)", "place": "0.9 Å into the Si₀.₇₅Ge₀.₂₅ from interface 1, strained Si₀.₇₅Ge₀.₂₅(001) under SiO₂", "stack": "SiO₂ on strained Si₀.₇₅Ge₀.₂₅(001)", "series": ["a molecule that takes the H off one passivated site (at H106, a dangling bond on Si, backed by two Si and one Ge (a centre of the Pb family)) in a stack of SiO₂ on strained Si₀.₇₅Ge₀.₂₅(001), by the molecule", "the step X–H + HF → X–F + H₂ (X is the site's own atom), at the dangling bonds in a stack of SiO₂ on strained Si₀.₇₅Ge₀.₂₅(001)", "X–H + HF → X–F + H₂ (X is the site's own atom), at the dangling bond that H106 leaves in a stack of SiO₂ on Si(001) (model 3), and in stacks of the same bonding, by the channel's share of Ge"], "model": "The clean cell has 208 atoms and is 10.9 × 10.9 Å in the plane. It repeats 18 Å of Si₀.₇₅Ge₀.₂₅ and 12 Å of amorphous SiO₂, with no vacuum. In the plane the Si₀.₇₅Ge₀.₂₅ has r²SCAN's lattice constant of Si (a = 5.444 Å). The alloy is ordered, but its atoms that bond to the film's anions are all Si, and so are those that bear H. Its band edges are those of a 16-atom cell of another order, which in r²SCAN lay within 0.06 eV (about 10% of the gap) of the mean of six random 64-atom ones. The film is one small, fully bonded network of about 2.2 g/cm³, which stands in for the glass. The channel's atoms with one, two and three bonds to O number 2, 5 and 2 at interface 1, and 2, 5 and 0 at interface 2. The cell has the bonds of a model of SiO₂ on Si(001). That is one of 48 networks that were annealed by switching bonds under a model of springs, with six H atoms on chosen sorts of site. The learned potential PET-MAD relaxed the lowest, and r²SCAN chose among eight for a low energy, a clean gap, a small field in the channel and a usual density. The cell was aged until 47 anneals and pushes with PET-MAD proposed nothing that r²SCAN put 0.01 eV lower. r²SCAN then relaxed its atoms and its period. A real interface has many local structures, and this is only one. The disorder of so small a cell leaves a built-in field of about 0.5 V/nm in the film, in HSE06, which shifts its levels with depth. The alloy's order has two planes of pure Si and two of half Ge in turn, which a trend with depth will follow. The three planes beside interface 2 have no Ge.", "method": "Plane-wave PAW DFT in our DFT code, with waves that fade out about a cutoff of 510 eV and end at 561, the one k-point (¼, ¼, ¼) and 0.01 eV of Gaussian smearing. A model of springs sketched routes for this step, with its possible partners and the sides from which they meet. A learned potential followed those, and proposed 2 routes. The meta-GGA r²SCAN took a single point at each one's top, and relaxed the ends of each, with all atoms free in a fixed lattice. It ran a climbing-image nudged elastic band of five inner images on 2 of them, and the one with about the lowest top is given, with a preference for the named bonds and for low ends. The screened hybrid HSE06 then relaxed that route's ends and band again. The values in the double range-separated hybrid HISS are single points on HSE06's structures. The values in r²SCAN+rVV10 and the GGA RPBE are single points on r²SCAN's structures. The periodic images of each stage's fitted dipole are removed by this study's own model of layered dielectrics. Every functional's start, top and end were solved with a search for lower electronic states. This is one step at one site of one model, and another mechanism can be lower. The energies have no vibrations, tunnelling or temperature.", "known_errors": "Against 10 measured activation energies of H₂'s reaction with dangling bonds and of the H's loss, with zero-point terms, HSE06 was 0.35 eV off on average (16% of their size). That missed our marks, but beat predicting no change between like cases. The others' mean misses were: HISS 0.36 eV (17%), r²SCAN 0.39 eV (18%). At the Si and Ge of a channel, its barriers counted from H₂ in the gas were on average 0.33 eV too low (21%), and its energies to free an H atom 0.48 eV too high (18%). Some of the measured barriers count from H₂ dissolved in the oxide, which could move that first error by 0.1 eV (6%) either way. Those are all in Si, SiGe, SiC or SiO₂, and no other material's, passivant's or step's energy was checked. In 162 cases drawn at random, a wider search from another seed found a top over 0.1 eV lower in r²SCAN for 11, by up to 1.05 eV (65% of its barrier). In 124 cases, VASP's r²SCAN barrier on the same structures differed by 0.01 eV on average (0.9%). A site alone was relaxed once from the clean stack's structure, with no search for lower forms. ", "notes": ["In r²SCAN another route's end, with the products placed otherwise, lies 0.11 eV under this one's, so the barrier from there is that much higher."], "conventions": "The reaction energy is the end's less the start's. Each is this route's own local minimum, with the reactants or the products side by side, and their lowest form can lie well under it. Atoms keep their numbers in the clean stack, but for added ones and the site's own H, which follow those, and z runs across the layers. Each near atom is given in one periodic image, so a bond may cross the cell's edge. An IAO charge is an atom's charge in our DFT code's intrinsic atomic orbitals.", "bonds_in_HSE06": {"broken": ["Si100–H209", "F210–H211"], "formed": ["Si100–F210", "H209–H211"]}, "barrier_eV": {"HSE06": 1.61, "HISS": 1.76, "r²SCAN": 1.52, "r²SCAN+rVV10": 1.52, "RPBE": 1.4}, "reverse_barrier_eV": {"HSE06": 1.95, "HISS": 2.12, "r²SCAN": 1.98, "r²SCAN+rVV10": 1.98, "RPBE": 1.8}, "reaction_energy_eV": {"HSE06": -0.34, "HISS": -0.37, "r²SCAN": -0.46, "r²SCAN+rVV10": -0.46, "RPBE": -0.4}, "eV over the neutral passivated site alone and HF in the gas": {"start": {"HSE06": -0.16, "HISS": -0.2, "r²SCAN": -0.34, "r²SCAN+rVV10": -0.49, "RPBE": 0.15}, "top": {"HSE06": 1.46, "HISS": 1.55, "r²SCAN": 1.18, "r²SCAN+rVV10": 1.03, "RPBE": 1.56}, "end": {"HSE06": -0.5, "HISS": -0.57, "r²SCAN": -0.8, "r²SCAN+rVV10": -0.95, "RPBE": -0.24}}, "eV over the neutral passivated site alone and H₂ in the gas": {"start": {"HSE06": 0.61, "HISS": 0.6, "r²SCAN": 0.64, "r²SCAN+rVV10": 0.54, "RPBE": 0.92}, "top": {"HSE06": 2.23, "HISS": 2.36, "r²SCAN": 2.17, "r²SCAN+rVV10": 2.06, "RPBE": 2.32}, "end": {"HSE06": 0.27, "HISS": 0.24, "r²SCAN": 0.18, "r²SCAN+rVV10": 0.08, "RPBE": 0.52}}, "reaction_energy_between_the_separated_parts_eV": {"HSE06": -0.77, "HISS": -0.81, "r²SCAN": -0.98, "r²SCAN+rVV10": -1.03, "RPBE": -0.76}, "agreement_of_the_functionals": {"spread_of_the_barrier": "0.36 eV, or 22% of HSE06's barrier", "all_give_the_reaction_energy_one_sign": true}, "paths": {"HSE06": {"distance_along_it_angstrom": [0.0, 1.25, 2.43, 3.57, 4.63, 5.7, 6.76], "uncorrected_energy_eV": [0.0, 0.27, 0.48, 1.61, 0.34, -0.18, -0.34], "lengths_angstrom": {"Si100–H209": [1.48, 1.49, 1.5, 1.69, 2.4, 2.85, 3.07], "Si100–F210": [3.13, 2.97, 2.89, 1.98, 1.64, 1.62, 1.61], "H209–H211": [2.87, 1.92, 1.5, 0.96, 0.75, 0.74, 0.74], "F210–H211": [0.94, 0.92, 0.93, 1.22, 1.91, 2.15, 2.46]}}, "r²SCAN": {"distance_along_it_angstrom": [0.0, 1.13, 2.41, 3.62, 4.59, 5.83, 6.89], "uncorrected_energy_eV": [0.0, 0.23, 0.45, 1.52, 0.32, -0.31, -0.46], "lengths_angstrom": {"Si100–H209": [1.48, 1.49, 1.51, 1.69, 2.35, 2.89, 3.08], "Si100–F210": [3.15, 2.98, 2.95, 2.01, 1.65, 1.62, 1.62], "H209–H211": [2.87, 2.05, 1.49, 0.96, 0.74, 0.74, 0.74], "F210–H211": [0.95, 0.93, 0.94, 1.22, 1.88, 2.21, 2.48]}}}, "hydrogen's_vibrations_in_r²SCAN": {"moving_atoms_with_all_others_held": ["H209", "H211"], "harmonic_modes_per_cm": {"start": [597, 610, 648, 757, 2193, 3410], "top": ["916i", 324, 1047, 1059, 1687, 2041], "end": [255, 338, 392, 435, 501, 4428]}, "zero_point_energy_to_add_eV": {"barrier": {"H": -0.128, "D": -0.09}, "reverse_barrier": {"H": -0.012, "D": -0.008}, "reaction_energy": {"H": -0.116, "D": -0.082}}}, "rates": {"about": "Estimates as (kT/h) exp(−barrier/kT), with any zero-point term above, and with no entropy or tunnelling. They are for atoms that already lie as at that end, so the supply of a reactant isn't in them. A barrier under 0.15 eV has none, nor has a path with no top between its ends, or an end that is held or that lies over a dip. The isotope ratio is from the harmonic partition functions of the modes above. An error of 0.1 eV is a factor of 18 at 125 °C, and of 6 at 400 °C.", "forward at 125 °C": {"log10_per_second": {"HSE06": -5.8, "HISS": -7.7, "r²SCAN": -4.7, "r²SCAN+rVV10": -4.7, "RPBE": -3.2}, "spread_in_decades": 4.5, "rate_over_that_with_D_for_every_moving_H": 3.4}, "forward at 400 °C": {"log10_per_second": {"HSE06": 2.1, "HISS": 0.9, "r²SCAN": 2.7, "r²SCAN+rVV10": 2.7, "RPBE": 3.6}, "spread_in_decades": 2.7, "rate_over_that_with_D_for_every_moving_H": 2.3}, "reverse at 125 °C": {"log10_per_second": {"HSE06": -11.6, "HISS": -13.8, "r²SCAN": -12.0, "r²SCAN+rVV10": -12.0, "RPBE": -9.7}, "spread_in_decades": 4.1, "rate_over_that_with_D_for_every_moving_H": 2.0}, "reverse at 400 °C": {"log10_per_second": {"HSE06": -1.4, "HISS": -2.6, "r²SCAN": -1.6, "r²SCAN+rVV10": -1.6, "RPBE": -0.2}, "spread_in_decades": 2.4, "rate_over_that_with_D_for_every_moving_H": 2.0}}, "electrons_in_HSE06": {"gap of Si₀.₇₅Ge₀.₂₅, eV": 0.91, "start": {"iao_charges": {"H209": -0.06, "F210": -0.52, "H211": 0.47, "Si100": 0.08}}, "top": {"iao_charges": {"H209": -0.1, "F210": -0.54, "H211": 0.31, "Si100": 0.38}}, "end": {"iao_charges": {"H209": -0.03, "F210": -0.54, "H211": 0.03, "Si100": 0.6}}}, "ends_in_HSE06": {"start": [{"atom": "H209", "bonds_angstrom": {"Si100": 1.479}}, {"atom": "F210", "bonds_angstrom": {"H211": 0.942}}, {"atom": "H211", "bonds_angstrom": {"F210": 0.942}}, {"atom": "Si100", "bonds_angstrom": {"H209": 1.479, "Si105": 2.307, "Si92": 2.319, "Ge93": 2.39}, "bond_angles_degrees": [100.5, 105.2, 110.0, 112.7, 113.7, 114.2]}], "end": [{"atom": "H209", "bonds_angstrom": {"H211": 0.741}}, {"atom": "F210", "bonds_angstrom": {"Si100": 1.611}}, {"atom": "H211", "bonds_angstrom": {"H209": 0.741}}, {"atom": "Si100", "bonds_angstrom": {"F210": 1.611, "Si105": 2.308, "Si92": 2.312, "Ge93": 2.416}, "bond_angles_degrees": [99.5, 105.4, 109.1, 112.3, 113.2, 117.5]}]}, "near_atoms_in_HSE06_angstrom": {"start": {"H211": [-0.77, -0.45, 2.13], "H209": [0.15, -0.07, -0.56], "F210": [-0.08, -0.99, 1.78], "Si100": [1.08, -1.06, -1.13], "O107": [-1.85, 1.08, -1.86], "O108": [-0.59, 2.83, -0.76], "O197": [-2.58, 1.47, 0.61], "Si97": [-2.1, 2.23, -0.75], "Si105": [2.42, -2.09, 0.44], "O174": [3.01, -0.8, 1.28], "O172": [1.72, 1.0, 2.88], "Si92": [-0.08, -2.54, -2.5], "Ge93": [2.71, 0.22, -2.32], "O192": [-2.22, 0.09, 2.76], "Si90": [0.13, 3.17, -2.26], "Si138": [-2.88, 1.49, 2.18], "Si135": [2.72, -0.26, 2.79], "O200": [1.89, -3.14, 1.6], "O206": [2.1, -1.49, 3.64], "O157": [0.37, 3.2, 3.07], "O204": [-2.79, -2.54, 2.45], "O171": [3.91, 2.22, 0.23], "Si127": [1.82, 2.56, 3.29], "Si134": [-2.91, -1.25, 3.41], "O203": [2.11, 4.17, 0.15], "Si117": [1.69, -3.0, 3.2], "Si101": [4.41, 1.36, -1.06], "O183": [0.17, -3.41, 3.56], "O188": [2.94, 3.3, 2.4], "Si123": [3.42, 3.61, 0.91], "Si98": [1.31, 4.8, -1.12], "O145": [-2.16, -1.51, 4.8]}, "top, those over 0.1 Å from the start": {"H211": [0.0, 0.0, 0.0], "H209": [0.72, 0.47, -0.44], "F210": [-0.56, -1.06, 0.17], "Si100": [1.03, -1.08, -1.01]}, "end, those over 0.1 Å from the start": {"H211": [1.0, 1.78, 0.34], "H209": [1.65, 1.43, 0.43], "F210": [-0.09, -0.32, -0.34], "Si100": [1.05, -1.17, -1.1], "O107": [-1.88, 1.16, -1.92]}}, "other_routes_in_r²SCAN": ["Its top lies 0.07 eV over the given one's."], "run_times": ["r²SCAN relaxation in our DFT code (208 atoms): 37 s on 16 vCPUs (AMD EPYC).", "r²SCAN single point with a search for lower states in our DFT code, 4 runs (208 to 210 atoms): 97 to 251 s each on 16 vCPUs (AMD EPYC, AMD EPYC 9755, Intel Xeon).", "sketches of the reaction's routes from a model of springs: 6 s on 2 vCPUs (AMD EPYC).", "searches for saddles and their ends with a learned potential, and not DFT (210 atoms): 12 s on one shared H100.", "r²SCAN single point in our DFT code, 2 runs (210 atoms): 49 to 77 s each on 16 vCPUs (Intel Xeon 6975P-C, Intel Xeon Platinum 8488C).", "r²SCAN relaxation of a reaction's end in our DFT code, 5 runs (208 to 210 atoms): 60 to 305 s each on 16 vCPUs (AMD EPYC, Intel Xeon, Intel Xeon Platinum 8488C).", "r²SCAN elastic band in our DFT code, 2 runs (210 atoms): 704 to 1,405 s each on 16 vCPUs (AMD EPYC, AMD EPYC 9755).", "r²SCAN single point with a search for lower states in our DFT code (208 atoms): 11 s on one H100.", "HSE06 relaxation in our DFT code (208 atoms): 221 s on 16 vCPUs (AMD EPYC).", "HSE06 single point with a search for lower states in our DFT code, 5 runs (208 to 210 atoms): 30 to 34 s each on one H100.", "HSE06 relaxation of a reaction's end in our DFT code, 2 runs (210 atoms): 222 to 228 s each on 16 vCPUs (AMD EPYC, Intel Xeon).", "HSE06 elastic band in our DFT code (210 atoms): 3,142 s on 32 vCPUs (Intel Xeon).", "HSE06 relaxation of a reaction's end in our DFT code (208 atoms): 14 s on one H100.", "HISS single point with a search for lower states in our DFT code, 4 runs (208 to 210 atoms): 45 to 46 s each on one H100.", "HISS single point with a search for lower states in our DFT code (208 atoms): 58 s on one H200.", "RPBE single point with a search for lower states in our DFT code, 5 runs (208 to 210 atoms): 51 to 157 s each on 16 vCPUs (AMD EPYC, AMD EPYC 9755, Intel Xeon, Intel Xeon 6975P-C).", "r²SCAN+rVV10 single point with a search for lower states in our DFT code, 5 runs (208 to 210 atoms): 75 to 158 s each on 16 vCPUs (AMD EPYC, Intel Xeon, Intel Xeon 6975P-C).", "r²SCAN displacements of hydrogen in our DFT code, 3 runs (210 atoms): 206 to 542 s each on 16 vCPUs (AMD EPYC, AMD EPYC 9755, Intel Xeon)."]}